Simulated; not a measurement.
{"formula": "Ba2AuZn3In4", "space_group": "P-4m2", "property": "optical response and colour of a metal", "method": {"name": "r²SCAN", "program": "dft", "known_error": "In our tests on 21 metals, its reflectance near 633 nm missed the measured one by 4 percentage points in the median, but by 19 to 28 in copper, TiN and AuAl₂, and in an earlier test by 38 in VN."}, "notes": ["The spectrum is that of independent particles, without local fields or spin–orbit coupling. The free electrons' damping isn't calculated, but taken as 0.1 eV. The transitions between bands are smeared by 0.1 eV, and their lifetimes, which would smooth peaks and dips, are left out.", "A reflectance is a flat surface's at normal incidence, and the colour is that of its mirror reflection in daylight. They and ε are means over polarisations. The film is free-standing and has that mean ε, and the sunlight is AM1.5G. The sphere is far smaller than the wavelength, and a value for a range is a mean over photon energy. The dip is the lowest clear local minimum from 390 to 750 nm, and its place is only rough.", "The lowest plasmon is taken as the first energy at which ε₁ rises through zero with an ε₂ under 2, or under 5 if that zero is sharp. The strongest peak of energy loss can lie far higher. Over 8 eV ε₁ often grazes zero, so the plasmon can be many eV wide, and another zero could have counted. Its energy hasn't been tested against measurement."], "structure": {"cell": {"a": 4.767, "c": 11.345}, "sites": [["Ba", "2g", 0, 0.5, 0.2431], ["Au", "1a", 0, 0, 0], ["Zn", "1b", 0.5, 0.5, 0], ["Zn", "2g", 0, 0.5, 0.6341], ["In", "1c", 0.5, 0.5, 0.5], ["In", "1d", 0, 0, 0.5], ["In", "2g", 0, 0.5, 0.8756]], "relaxed_in": "r²SCAN", "starting_structure": "a calculated one from the Alexandria database"}, "values": {"unscreened_plasma_energy_of_free_electrons_eV": 4.79, "least_unscreened_plasma_energy_over_polarisations_eV": 3.85, "polarisation_of_plasmon_and_onset": "across c", "lowest_plasmon_eV": 10.18, "interband_onset_eV": null, "reflectance_percent": {"450 nm": 54, "550 nm": 55, "633 nm": 59, "650 nm": 60}, "permittivity_at_633_nm": {"ε1": -7.8, "ε2": 17}, "dip_in_reflectance": {"wavelength_nm": 410, "reflectance_percent": 53}, "interband_ε2": {"0.5 eV": 53, "0.75 eV": 29, "1 eV": 25, "1.25 eV": 23, "1.5 eV": 25, "2 eV": 16, "3 eV": 11, "5 eV": 4.9}, "plasmonic_quality_−ε1/ε2_at_633_nm": 0.46, "colour_CIELAB": {"L*": 80, "a*": 2, "b*": 2, "C*": 3}, "sunlight_absorbed_by_an_opaque_piece_percent": 37, "daylight_through_a_10_nm_film_percent": 29, "width_of_hyperbolic_range_eV": 0.0, "absorption_of_a_small_sphere_in_water_um2_per_um3": {"400 to 700 nm": 19, "700 to 1350 nm": 5.8}, "mean_interband_ε2_from_800_to_2500_nm": 28}, "ground_state": {"method": "r²SCAN", "program": "dft", "energy_above_hull_meV_per_atom": 62, "magnetic_order": "none"}, "notes_on_the_results": {"notes": ["The free electrons' plasma energy is 4.79 eV (5.2 across c and 3.8 along c). The plasmon is given for light polarised across c, where the crystal conducts best. With the transitions between bands, the lowest plasmon lies at 10.18 eV, where that polarisation's ε₁ rises through zero and ε₂, with the free electrons' part, is 0.65.", "For light polarised across c, the ε₂ of the transitions between bands is already over 1 at 0.3 eV, the lowest energy that is looked at, so no onset is given. A clear window, in which it stays under 1 just above the plasmon, is looked for only where the plasmon lies under 5 eV.", "At 633 nm, by axis, ε is −11 + 21i across c and −2.3 + 9.4i along c. Depending on the polarisation, it reflects 66% across c and 47% along c, a contrast of 18 points by the unrounded values.", "The absorption of a small sphere of it in water has no strong, clear peak between 0.5 and 5 eV, but rises to 110 μm² per μm³ by 5 eV. The sphere's plasmon needs ε₁ near −3.5 and a small ε₂.", "From 2.11 eV to 2.51 eV, ε₁ is negative for one polarisation and positive for another, and that is the widest of several such stretches. But to count as hyperbolic it has to be larger in size than ε₂ in both, and no such range is 0.05 eV wide. Within that stretch it comes nearest at 2.32 eV, where ε is −6.9 + 15i across c and 1.0 + 12i along c."]}, "run_times": {"this_property": ["r²SCAN single point with independent-particle optics (10 atoms, 256 k-points, 128-point k-mesh for the optics, 148 bands, k·p interpolation between the k-points): 1.8 min on 4 vCPUs (AMD EPYC)."]}}